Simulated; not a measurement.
{"material": "amorphous SiO₂/largely crystalline HfO₂ with an oxide layer of 75% Sr and 25% Lu", "family": "dipole layers between amorphous silica and largely crystalline hafnia", "design": {"dopant": "Sr", "codopant": "Lu", "share": 25}, "added_cations_1e14_per_cm2": {"Lu": 1.81, "Sr": 5.44}, "method": "Learned potentials made this structure. NEP89 quenched the two films, and PET-MAD relaxed them, and then, with every mass set to 25 u, melted the middle of the stack at 5000 K, held it at 3200 K for 4.5 ps, cooled it to 1400 K in 9 ps and then to 100 K, and relaxed it. r²SCAN at 500 eV (PAW, Γ point, dipole correction) then relaxed it for up to 12 steps, towards 0.12 eV/Å. Atoms tagged 0 stayed where the potentials put them, and those tagged 2 moved as one body. The undoped stacks' and crystalline oxides' values were calculated beforehand in the DFT code, with the same PAW files. A threshold shift is the vacuum step of a blank, which is the same stack with a layer of HfO₂, less this stack's.", "check_against_measurements": "This method missed its check: for six elements, differences between mean shifts were 0.32 V off, where 0.25 was allowed and predicting no change gives 0.44. That supports a large change's direction, and not its size. The other quantities are unchecked. No measured shift was compared for Lu. Measured with Sr alone, in other stacks: the most negative of five caps of unknown dose (Kirsch et al., Applied Physics Letters, 2008), whose shifts were 0.25 to 0.6 V in size (Sivasubramani et al., VLSI Symposium 2007).", "limits": "There is no silicon channel, gate metal or fixed charge, and the layer was put at the interface by hand. The potentials have no explicit long-range electrostatics. PET-MAD's energies favour large dipoles more than r²SCAN's do, so it probably exaggerates differences between layers. The slab's free faces can set its gap. The melt's height is fixed by an assumed volume for each oxide, which the added thickness mostly repeats.", "note": "This is one small glass. Its step scatters from glass to glass by 0.6 to 1.2 V, depending on the layer, so only the mean of many is a prediction. A state's shares are as the DFT code divides it among the atoms, and another division would give other shares.", "zero_of_the_shifts": "The blank only adds HfO₂ to HfO₂, which should shift nothing, yet its vacuum step lies 0.26 ± 0.05 V from that of the stack with no layer, for an unknown cause. So the zero of these shifts is unsure by about that much, and those from the blank were mostly more negative than the measured ones.", "threshold_shift_of_all_cells_V": {"mean": -1.041, "standard_error": 0.085, "cells": 128, "mean_from_the_stack_with_no_layer": -0.776}, "r2SCAN": {"vacuum_step_hafnia_less_silica_eV": 2.175, "slab_gap_eV": 1.74, "highest_filled_state_shares": {"O": 0.95, "Si": 0.0, "Hf": 0.04, "Lu": 0.0, "Sr": 0.0}, "lowest_empty_state_shares": {"O": 0.58, "Si": 0.41, "Hf": 0.0, "Lu": 0.0, "Sr": 0.01}, "threshold_shift_V": -3.441, "largest_force_left_eV_per_angstrom": 0.118, "dopants": {"Lu": {"effective_coordination_number": 4.98, "oxygen_bond_angstrom": 2.188, "share_of_its_oxygens_on_Si": 0.64, "share_of_its_oxygens_on_Hf": 0.36}, "Sr": {"effective_coordination_number": 5.19, "oxygen_bond_angstrom": 2.542, "share_of_its_oxygens_on_Si": 0.63, "share_of_its_oxygens_on_Hf": 0.52}}, "Si_O_Si_bridges": 41, "oxygens_on_one_Si": 14, "O_O_bonds": 0}, "structure_from_the_learned_potentials": {"cell_angstrom": [10.5, 10.5, 29.0], "elements": "O O Si O O O O O O Si Si O Si Si Si O O O Si O O O Si O O O Si Si O O Si O O O Si O Si O O Si O O O O O Si O Si O Si Si O O Si Si Si O O O O O Si O O O O Si Si O O O O Hf O O Hf Hf O O Hf O O O Hf O O O O O O O O O Hf O O O Hf Hf O O Hf O Hf O O Hf O Hf O Hf O O O Hf O Hf Hf O O O O O Hf Hf O Hf Hf Hf Hf O O O O O O Hf O O O O Hf O O O Lu O O Sr O O Sr Sr Lu O Sr O Sr Sr O O", "tags": "01111011100000101111101111100001011011100010001001100011011011101101010121122121111122211211222211222111122221212111122222112112111111221122222211111111111111111", "positions_angstrom": [[4.499, 5.243, 8.023], [1.797, 2.655, 9.872], [9.508, 3.567, 14.993], [9.19, 1.992, 14.919], [8.894, 4.494, 13.733], [5.368, 9.921, 7.853], [8.248, 4.507, 10.843], [8.173, 9.774, 10.695], [10.492, 3.35, 11.686], [0.792, 3.009, 8.674], [7.914, 2.068, 6.399], [8.447, 5.785, 8.532], [2.76, 0.124, 5.659], [0.438, 2.083, 5.889], [7.867, 5.875, 10.046], [2.792, 8.955, 5.245], [2.208, 8.262, 11.525], [10.23, 8.394, 9.463], [1.081, 8.38, 12.757], [8.426, 7.123, 10.875], [10.139, 8.692, 12.095], [0.823, 3.657, 5.504], [3.692, 8.473, 10.887], [6.208, 0.944, 9.862], [4.994, 10.107, 14.519], [6.437, 0.388, 12.402], [9.129, 3.161, 10.766], [3.788, 9.513, 8.046], [1.086, 4.467, 7.955], [6.609, 2.054, 5.394], [2.963, 7.455, 6.076], [3.98, 7.083, 10.042], [4.731, 3.863, 5.769], [1.834, 5.589, 11.476], [4.74, 5.688, 9.599], [4.02, 1.155, 5.24], [1.473, 2.611, 11.476], [1.661, 9.631, 13.619], [4.799, 8.836, 12.005], [8.201, 5.135, 7.076], [9.337, 1.757, 5.646], [6.716, 5.608, 6.506], [8.283, 1.876, 11.196], [8.079, 3.522, 7.103], [2.84, 0.066, 7.278], [6.01, 0.874, 8.269], [6.279, 5.955, 9.892], [5.057, 2.26, 5.927], [9.622, 5.495, 6.305], [7.3, 0.584, 11.034], [3.238, 4.873, 11.942], [3.342, 8.028, 7.553], [1.396, 0.926, 5.199], [5.08, 5.308, 6.494], [2.296, 0.612, 13.272], [6.62, 6.875, 16.424], [7.493, 1.018, 7.59], [2.375, 1.368, 14.665], [1.274, 1.164, 12.113], [1.676, 6.366, 6.093], [4.105, 4.569, 10.549], [5.027, 10.228, 12.923], [9.786, 3.043, 9.289], [4.261, 6.503, 5.696], [3.509, 9.533, 9.652], [7.413, 6.74, 15.044], [0.707, 5.04, 6.442], [9.273, 8.552, 10.702], [0.707, 1.94, 7.471], [5.447, 2.492, 16.14], [5.08, 1.998, 7.539], [2.58, 3.385, 12.341], [9.036, 4.68, 22.262], [5.496, 10.251, 20.17], [8.975, 7.42, 19.794], [3.784, 2.093, 23.368], [7.284, 2.094, 23.37], [5.746, 8.267, 16.524], [5.534, 6.042, 23.743], [1.993, 8.908, 18.39], [2.146, 10.194, 20.048], [5.642, 7.397, 19.739], [0.329, 7.668, 17.984], [9.084, 8.922, 18.335], [0.28, 8.817, 21.986], [9.037, 3.238, 23.792], [3.784, 8.816, 21.983], [3.622, 4.821, 18.129], [7.198, 9.911, 18.241], [3.788, 6.094, 21.784], [7.157, 4.419, 18.387], [0.267, 10.188, 18.283], [7.279, 8.815, 21.985], [9.029, 9.929, 22.27], [7.282, 6.096, 21.784], [9.03, 0.794, 23.742], [2.038, 4.918, 20.155], [0.247, 6.346, 19.653], [5.532, 9.932, 22.273], [7.289, 3.566, 21.976], [2.033, 3.235, 23.786], [0.252, 1.114, 19.708], [7.921, 1.89, 17.811], [5.336, 3.672, 17.767], [9.046, 4.904, 20.08], [0.285, 6.096, 21.783], [5.537, 4.682, 22.261], [5.533, 0.797, 23.749], [0.281, 7.339, 23.373], [9.011, 10.204, 20.089], [3.783, 7.34, 23.372], [2.328, 9.504, 16.445], [9.028, 8.484, 23.797], [0.592, 4.043, 14.855], [9.043, 3.561, 18.314], [1.999, 7.412, 19.904], [7.277, 6.042, 19.646], [0.283, 2.093, 23.366], [2.032, 6.04, 23.739], [3.787, 3.564, 21.974], [2.033, 0.794, 23.739], [0.28, 0.845, 21.783], [5.44, 4.974, 20.157], [7.353, 1.049, 19.568], [7.279, 7.34, 23.374], [0.342, 2.368, 18.004], [1.927, 3.646, 18.544], [2.032, 9.927, 22.267], [5.432, 8.904, 18.492], [3.773, 6.245, 19.643], [9.108, 9.234, 16.346], [3.346, 2.296, 17.802], [5.556, 2.212, 19.295], [3.682, 7.686, 18.089], [3.79, 0.845, 21.785], [2.032, 8.483, 23.795], [3.816, 1.137, 19.657], [2.029, 2.246, 20.004], [7.28, 0.846, 21.786], [0.285, 3.565, 21.972], [5.53, 8.487, 23.801], [2.036, 4.679, 22.261], [9.033, 6.042, 23.741], [5.535, 3.24, 23.787], [8.891, 4.235, 16.34], [3.822, 0.919, 16.168], [4.039, 10.332, 18.103], [0.318, 4.935, 18.177], [6.38, 4.695, 14.288], [7.65, 7.027, 17.721], [0.924, 7.122, 13.76], [7.387, 0.525, 15.862], [9.695, 6.73, 15.913], [0.38, 5.11, 13.124], [5.616, 5.564, 16.49], [0.337, 0.476, 15.967], [4.125, 5.454, 13.118], [3.618, 7.718, 15.472], [1.406, 6.833, 9.413], [9.065, 2.242, 19.989], [3.715, 0.577, 12.468]]}, "structure_after_r2SCAN": {"cell_angstrom": [10.5, 10.5, 29.0], "elements": "O O Si O O O O O O Si Si O Si Si Si O O O Si O O O Si O O O Si Si O O Si O O O Si O Si O O Si O O O O O Si O Si O Si Si O O Si Si Si O O O O O Si O O O O Si Si O O O O Hf O O Hf Hf O O Hf O O O Hf O O O O O O O O O Hf O O O Hf Hf O O Hf O Hf O O Hf O Hf O Hf O O O Hf O Hf Hf O O O O O Hf Hf O Hf Hf Hf Hf O O O O O O Hf O O O O Hf O O O Lu O O Sr O O Sr Sr Lu O Sr O Sr Sr O O", "tags": "01111011100000101111101111100001011011100010001001100011011011101101010121122121111122211211222211222111122221212111122222112112111111221122222211111111111111111", "positions_angstrom": [[4.499, 5.243, 8.023], [1.821, 2.628, 9.826], [9.391, 3.512, 14.828], [9.11, 1.939, 14.722], [8.798, 4.394, 13.528], [5.368, 9.921, 7.853], [8.313, 4.534, 10.807], [8.155, 9.806, 10.529], [10.51, 3.286, 11.647], [0.792, 3.009, 8.674], [7.914, 2.068, 6.399], [8.447, 5.785, 8.532], [2.76, 0.124, 5.659], [0.438, 2.083, 5.889], [7.87, 5.889, 10.046], [2.792, 8.955, 5.245], [2.17, 8.191, 11.444], [10.207, 8.381, 9.34], [1.028, 8.385, 12.66], [8.426, 7.169, 10.822], [10.14, 8.812, 11.95], [0.823, 3.657, 5.504], [3.672, 8.432, 10.87], [6.177, 0.982, 9.85], [4.967, 10.175, 14.449], [6.441, 0.322, 12.337], [9.135, 3.152, 10.762], [3.788, 9.513, 8.046], [1.086, 4.467, 7.955], [6.609, 2.054, 5.394], [2.963, 7.455, 6.076], [3.974, 7.059, 10.003], [4.731, 3.863, 5.769], [1.779, 5.487, 11.382], [4.74, 5.664, 9.608], [4.02, 1.155, 5.24], [1.487, 2.561, 11.428], [1.696, 9.579, 13.516], [4.779, 8.782, 11.986], [8.201, 5.135, 7.076], [9.337, 1.757, 5.646], [6.716, 5.608, 6.506], [8.246, 1.89, 11.166], [8.079, 3.522, 7.103], [2.84, 0.066, 7.278], [6.01, 0.874, 8.269], [6.281, 5.924, 9.903], [5.057, 2.26, 5.927], [9.622, 5.495, 6.305], [7.293, 0.586, 10.988], [3.196, 4.823, 11.902], [3.342, 8.028, 7.553], [1.396, 0.926, 5.199], [5.08, 5.308, 6.494], [2.292, 0.568, 13.164], [6.551, 6.942, 16.273], [7.493, 1.018, 7.59], [2.318, 1.38, 14.514], [1.278, 1.086, 11.984], [1.676, 6.366, 6.093], [4.091, 4.53, 10.516], [5.014, 10.202, 12.862], [9.786, 3.032, 9.272], [4.261, 6.503, 5.696], [3.512, 9.513, 9.643], [7.343, 6.724, 14.901], [0.707, 5.04, 6.442], [9.266, 8.595, 10.584], [0.707, 1.94, 7.471], [5.36, 2.64, 15.985], [5.08, 1.998, 7.539], [2.606, 3.313, 12.283], [8.927, 4.744, 22.086], [5.386, 10.31, 19.996], [8.877, 7.485, 19.647], [3.675, 2.157, 23.192], [7.175, 2.158, 23.194], [5.699, 8.34, 16.368], [5.424, 6.106, 23.567], [1.871, 8.964, 18.247], [2.071, 10.266, 19.861], [5.553, 7.448, 19.566], [0.227, 7.716, 17.828], [8.992, 8.976, 18.203], [0.171, 8.88, 21.81], [8.928, 3.301, 23.616], [3.675, 8.879, 21.808], [3.474, 4.916, 17.952], [7.11, 9.944, 18.092], [3.679, 6.158, 21.608], [7.064, 4.47, 18.224], [0.168, 10.24, 18.138], [7.169, 8.878, 21.809], [8.92, 9.992, 22.094], [7.173, 6.159, 21.608], [8.921, 0.858, 23.566], [1.902, 4.988, 19.967], [0.138, 6.393, 19.491], [5.423, 9.996, 22.097], [7.18, 3.629, 21.8], [1.924, 3.299, 23.61], [0.135, 1.188, 19.55], [7.826, 1.905, 17.642], [5.211, 3.782, 17.68], [8.951, 4.964, 19.899], [0.176, 6.16, 21.607], [5.428, 4.746, 22.085], [5.424, 0.861, 23.573], [0.172, 7.403, 23.197], [8.91, 10.276, 19.917], [3.674, 7.404, 23.196], [2.234, 9.547, 16.309], [8.919, 8.547, 23.621], [0.474, 4.035, 14.741], [8.926, 3.599, 18.153], [1.89, 7.481, 19.741], [7.182, 6.098, 19.483], [0.174, 2.156, 23.19], [1.923, 6.104, 23.563], [3.678, 3.628, 21.798], [1.923, 0.857, 23.564], [0.171, 0.909, 21.607], [5.312, 5.014, 19.935], [7.242, 1.101, 19.411], [7.17, 7.403, 23.198], [0.225, 2.417, 17.827], [1.798, 3.716, 18.365], [1.923, 9.991, 22.092], [5.334, 8.977, 18.349], [3.661, 6.317, 19.482], [9.029, 9.271, 16.196], [3.233, 2.381, 17.632], [5.445, 2.274, 19.133], [3.592, 7.771, 17.945], [3.681, 0.909, 21.609], [1.923, 8.546, 23.619], [3.701, 1.208, 19.5], [1.914, 2.32, 19.828], [7.171, 0.909, 21.61], [0.176, 3.629, 21.796], [5.42, 8.55, 23.626], [1.927, 4.743, 22.085], [8.924, 6.106, 23.565], [5.426, 3.303, 23.611], [8.712, 4.195, 16.127], [3.78, 1.028, 16.049], [3.994, 10.432, 17.91], [0.177, 5.003, 17.962], [6.308, 4.566, 14.37], [7.597, 7.058, 17.555], [0.77, 7.123, 13.617], [7.308, 0.475, 15.738], [9.606, 6.701, 15.86], [0.264, 5.099, 13.029], [5.501, 5.675, 16.397], [0.268, 0.512, 15.861], [4.049, 5.458, 13.059], [3.55, 7.691, 15.462], [1.378, 6.802, 9.409], [8.946, 2.318, 19.821], [3.711, 0.532, 12.347]]}, "run_times": ["melt and quench of 2 cells with the learned potential PET-MAD, 64 runs (161 atoms): 2,335 to 5,266 s each on 4 vCPUs (AMD EPYC, Intel Xeon).", "r²SCAN relaxation, 128 runs (161 atoms): 110 to 1,275 s each on 16 vCPUs (AMD EPYC, Intel Xeon).", "HSE06 single point, 4 runs (161 atoms): 382 to 676 s each on 16 vCPUs (AMD EPYC)."]}